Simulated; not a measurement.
{"material": "amorphous Ag₂₄Se₇₆", "nominal_atomic_percent": {"Ag": 24.0, "Se": 76.0}, "how_its_cells_were_made": "The learned potential PET-MAD-S 1.6 cooled 6 melts of about 100 atoms (starting temperature 700 to 800 K) at 5.7 to 6.4 K/ps, under 1 GPa and with its pressure corrected to DFT's, to 45% of their starting temperature, and then to 300 K in a few ps. VASP, in r²SCAN+rVV10 without spin, then relaxed each glass's atoms and volume at 0 K. The melts were cooled under a load, which was chosen to bring six trial glasses near their measured densities. So fast a quench leaves more disorder than a real glass has, and the composition may really crystallise or unmix.", "cell": "Number 2 of 6. One cell's values scatter about the glass's.", "atoms_in_the_cell": {"Ag": 24, "Se": 76}, "structure": {"method": "A learned potential's quench, last relaxed in r²SCAN+rVV10 by our DFT code.", "cubic_cell_side_angstrom": 13.548, "positions_angstrom": {"Ag": [[9.16, 10.88, 6.1], [7.91, 5.92, 10.01], [13.41, 4.84, 7.59], [2.97, 10.36, 4.43], [10.55, 2.45, 8.99], [0.9, 10.02, 8.15], [5.94, 1.65, 9.08], [8.7, 0.67, 3.85], [10.37, 4.7, 0.24], [3.32, 4.05, 2.73], [10.29, 8.46, 13.2], [1.51, 6.57, 10.59], [8.89, 11.52, 11.36], [7.51, 8.27, 0.4], [11.52, 6.45, 11.43], [10.15, 5.16, 4.97], [13.05, 1.71, 4.52], [9.25, 8.14, 2.69], [5.47, 3.56, 12.77], [12.19, 0.02, 6.68], [11.41, 0.89, 12.13], [10.84, 12.47, 2.31], [3.0, 1.77, 10.11], [0.42, 9.28, 0.43]], "Se": [[4.22, 7.06, 11.38], [5.89, 13.17, 6.11], [6.74, 8.71, 2.94], [11.85, 12.16, 8.98], [3.85, 6.82, 0.21], [9.06, 5.41, 2.32], [2.53, 9.71, 1.94], [4.99, 8.07, 8.58], [2.17, 12.0, 11.57], [1.5, 12.42, 9.25], [8.51, 8.26, 6.44], [10.81, 4.82, 7.63], [10.04, 1.07, 0.95], [10.27, 6.58, 9.1], [4.69, 0.57, 3.43], [11.29, 11.95, 4.78], [8.01, 2.87, 12.21], [5.65, 0.2, 11.23], [8.15, 12.13, 2.22], [8.79, 6.5, 12.52], [6.36, 10.71, 10.69], [1.04, 11.4, 5.98], [0.61, 7.53, 5.09], [10.43, 11.07, 0.01], [10.37, 7.74, 5.15], [5.98, 2.19, 6.53], [5.37, 11.68, 0.8], [10.83, 10.14, 8.29], [6.75, 5.35, 7.29], [8.09, 3.41, 6.74], [2.72, 1.47, 2.25], [11.34, 3.66, 11.58], [2.74, 2.24, 6.65], [0.14, 3.75, 11.25], [2.21, 5.62, 8.32], [7.61, 0.49, 12.51], [5.13, 10.57, 5.87], [6.78, 5.25, 1.63], [3.03, 7.53, 5.22], [0.13, 6.83, 12.86], [0.29, 9.04, 10.46], [10.09, 9.31, 10.4], [2.56, 4.14, 5.19], [9.36, 0.68, 6.38], [3.65, 3.72, 8.49], [3.42, 13.3, 8.23], [10.15, 13.46, 10.02], [7.35, 10.77, 3.92], [3.72, 6.73, 3.2], [5.63, 9.84, 12.92], [13.0, 2.13, 8.04], [1.46, 0.26, 3.83], [0.15, 1.32, 0.22], [0.42, 5.52, 1.26], [6.82, 6.86, 5.46], [13.16, 10.52, 4.37], [12.67, 11.44, 12.79], [6.05, 3.95, 3.45], [11.72, 8.54, 1.9], [0.26, 4.22, 4.83], [7.11, 8.82, 9.55], [4.01, 1.34, 12.47], [6.49, 1.75, 2.54], [5.45, 5.23, 10.65], [11.46, 2.7, 1.78], [2.29, 9.65, 11.52], [13.43, 12.78, 1.18], [10.65, 2.73, 4.08], [2.98, 11.8, 0.96], [12.11, 6.34, 2.62], [3.19, 4.57, 0.21], [0.32, 1.6, 10.24], [8.12, 3.09, 9.86], [7.8, 12.83, 7.53], [4.06, 10.1, 7.96], [0.15, 7.66, 7.32]]}}, "density": {"method": "The volume that VASP's r²SCAN+rVV10 gave after the learned potential's quench.", "known_error": "It was about 4% under the measured density in 32 chalcogenide glasses and films.", "g_per_cm3": 5.74}, "thermal_conductivity": {"method": "Calculated by the harmonic theory of Allen and Feldman, in r²SCAN+rVV10 without spin, by our plane-wave PAW DFT code. That relaxed the cell's atoms again at its volume, to 0.003 eV/Å, and found its force constants by perturbation theory, at 420 eV and Γ. They were interpolated to 4×4×4 wavevectors. The long-ranged forces of the Born charges are left out in this cell, where the filled and empty levels at that k-point, which may be a defect's, lie within 0.5 eV, and the levels there are smeared by 0.05 eV. A mode's diffusivity sums its couplings to the others by the heat flux, and we gave that sum's delta function a Gaussian's standard deviation of 0.33 meV, which is four spacings of the lower half of the modes. The modes have Bose–Einstein statistics, and the structure is frozen at every temperature. Anharmonicity, the long free paths of sound waves, any electrons' heat and a film's interfaces are left out.", "known_error": "It usually reads low, and it failed its check on changes. For about 35 chalcogenide glasses and films at room temperature, it gave a median of about 0.75 of the measured value, and 0.6 to 1.15 for eight in ten. Most bulk selenides read about 0.7, as did Ge₂Sb₂Te₅, the best-measured film, while one laboratory's films and two Te-rich glasses mostly read high. It followed the changes among bulk Ge–Ga–Se glasses, but among like tellurides it did worse than assuming none. Other temperatures are unchecked, and many such glasses soften or crystallise below 600 K.", "at_300_k_w_per_m_k": 0.195, "along_x_y_and_z_at_300_k_w_per_m_k": [0.186, 0.202, 0.198], "by_temperature_w_per_m_k": {"100 K": 0.18, "150 K": 0.189, "200 K": 0.193, "250 K": 0.194, "300 K": 0.195, "400 K": 0.196, "500 K": 0.197, "600 K": 0.197}}, "run_times": ["r²SCAN+rVV10 relaxation, perturbation theory and Allen–Feldman sums in our DFT code (100 atoms): 3,474 s on 16 vCPUs (AMD EPYC)."]}